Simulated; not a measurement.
{"formula": "Hf2Si", "space_group": "P-62m", "property": "optical response and colour of a metal", "method": {"name": "r²SCAN", "program": "dft", "known_error": "In our tests on 21 metals, its reflectance near 633 nm missed the measured one by 4 percentage points in the median, but by 19 to 28 in copper, TiN and AuAl₂, and in an earlier test by 38 in VN."}, "notes": ["The spectrum is that of independent particles, without local fields or spin–orbit coupling. The free electrons' damping isn't calculated, but taken as 0.1 eV. The transitions between bands are smeared by 0.1 eV, and their lifetimes, which would smooth peaks and dips, are left out.", "A reflectance is a flat surface's at normal incidence, and the colour is that of its mirror reflection in daylight. They and ε are means over polarisations. The film is free-standing and has that mean ε, and the sunlight is AM1.5G. The sphere is far smaller than the wavelength, and a value for a range is a mean over photon energy. The dip is the lowest clear local minimum from 390 to 750 nm, and its place is only rough.", "The lowest plasmon is taken as the first energy at which ε₁ rises through zero with an ε₂ under 2, or under 5 if that zero is sharp. The strongest peak of energy loss can lie far higher. Over 8 eV ε₁ often grazes zero, so the plasmon can be many eV wide, and another zero could have counted. Its energy hasn't been tested against measurement."], "caution": "The crystal's structure or ground state is in some doubt; see the notes after the results.", "values": {"unscreened_plasma_energy_of_free_electrons_eV": 3.07, "least_unscreened_plasma_energy_over_polarisations_eV": 2.05, "polarisation_of_plasmon_and_onset": "along c", "lowest_plasmon_eV": 18.06, "interband_onset_eV": null, "reflectance_percent": {"450 nm": 44, "550 nm": 59, "633 nm": 60, "650 nm": 60}, "permittivity_at_633_nm": {"ε1": 0.22, "ε2": 29}, "dip_in_reflectance": {"wavelength_nm": 410, "reflectance_percent": 37}, "interband_ε2": {"0.5 eV": 41, "0.75 eV": 22, "1 eV": 20, "1.25 eV": 24, "1.5 eV": 32, "2 eV": 28, "3 eV": 9.6, "5 eV": 8.4}, "colour_CIELAB": {"L*": 81, "a*": -5, "b*": 13, "C*": 14}, "sunlight_absorbed_by_an_opaque_piece_percent": 45, "daylight_through_a_10_nm_film_percent": 19, "width_of_hyperbolic_range_eV": 0.0, "absorption_of_a_small_sphere_in_water_um2_per_um3": {"400 to 700 nm": 16, "700 to 1350 nm": 3.5}, "mean_interband_ε2_from_800_to_2500_nm": 26}, "structure": {"cell": {"a": 7.264, "c": 3.714}, "sites": [["Hf", "3f", 0.4047, 0, 0], ["Hf", "3g", 0.7445, 0, 0.5], ["Si", "1a", 0, 0, 0], ["Si", "2d", "1/3", "2/3", 0.5]], "relaxed_in": "r²SCAN", "starting_structure": "a calculated one from the Alexandria database"}, "ground_state": {"method": "r²SCAN", "program": "dft", "energy_above_hull_meV_per_atom": 75, "magnetic_order": "none"}, "notes_on_the_results": {"notes": ["The free electrons' plasma energy is 3.07 eV (2.1 across c and 4.4 along c). The plasmon is given for light polarised along c, where the crystal conducts best. That polarisation's ε₁ first rises through zero at 0.80 eV, but with an ε₂ of 15 that is too damped to count as a plasmon. The lowest zero that is sharp, or has little loss, is the plasmon at 18.06 eV.", "Up to 8 eV, the mean ε₂ of the transitions between bands has local peaks of 34 at 1.6 eV and 15 at 3.6 eV. For light polarised along c, the ε₂ of the transitions between bands is already over 1 at 0.3 eV, the lowest energy that is looked at, so no onset is given. A clear window, in which it stays under 1 just above the plasmon, is looked for only where the plasmon lies under 5 eV.", "At 633 nm, by axis, ε is 0.93 + 31i across c and −1.2 + 27i along c.", "Between 0.5 and 5 eV, a small sphere of it in water absorbs with its most prominent peak at 2.73 eV, where its cross-section for each volume is 26 μm² per μm³ and ε is −1.1 + 10i for the polarisation that absorbs most. By 5 eV that cross-section has risen further, to 58. The sphere's plasmon needs ε₁ near −3.5 and a small ε₂.", "From 3.66 eV to 4.59 eV, ε₁ is negative for one polarisation and positive for another, and that is the widest of several such stretches. But to count as hyperbolic it has to be larger in size than ε₂ in both, and no such range is 0.05 eV wide. Within that stretch it comes nearest at 4.40 eV, where ε is −1.8 + 10i across c and 1.8 + 11i along c.", "The remaining notes are on the crystal's structure and ground state.", "The crystal lies 75 meV per atom above another structure of this formula, one from the Materials Project in space group I4/mcm."]}, "run_times": {"this_property": ["r²SCAN single point with independent-particle optics (9 atoms, 432 k-points, 165 bands, k·p interpolation between the k-points): 61 s on 4 vCPUs (AMD EPYC)."]}}